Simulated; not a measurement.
{"formula": "BiMn2O5", "space_group": "Pbam", "property": "relaxed structure and ground state", "method": {"name": "revPBE", "program": "dft", "in_general": "The crystal is relaxed with density functional theory in a plane-wave PAW code, using revPBE, a GGA functional, with spin. DFT starts from a learned potential's guess (PET-MAD or PET-OMat) where that lies near the starting structure, and from the starting structure too where the guess goes far. A few collinear magnetic orders are tried wherever a moment survives, and the relaxation keeps the starting symmetry unless such an order lowers it. All this is at 0 K, for perfectly ordered crystals, without zero-point energy, spin–orbit coupling, a Hubbard U or long-range dispersion forces.", "caveats": ["Spin–orbit coupling, which is left out, may narrow or close this gap. In our tests on 266 insulators with bismuth, pooled over methods from PBE and r²SCAN to hybrids and G₀W₀, it took 0.45 eV off the gap in the median, and up to 1.7."]}, "caution": "Some of these results are doubtful; see the notes after them.", "values": {"volume_Å3_per_atom": 12.1, "density_g_per_cm3": 6.84, "formation_energy_eV_per_atom": -1.461, "band_gap_eV": 1.06, "least_direct_gap_eV": 1.07, "magnetic_order": "antiferromagnetic", "net_spin_moment_μB_per_formula_unit": 0.0, "largest_atomic_spin_moment_μB": 3.07}, "structure": {"cell": {"a": 7.704, "b": 8.651, "c": 5.811}, "sites": [["Bi", "4g", 0.161, 0.3331, 0], ["Mn", "4e", 0, 0, 0.2615], ["Mn", "4h", 0.0964, 0.6474, 0.5], ["O", "4f", 0, 0.5, 0.2866], ["O", "4g", 0.1525, 0.0546, 0], ["O", "4h", 0.1448, 0.0721, 0.5], ["O", "8i", 0.1101, 0.7985, 0.2549]], "relaxed_in": "revPBE", "starting_structure": "a measured one from the Crystallography Open Database", "before_relaxation": {"space_group": "Pbam", "cell": {"a": 7.54, "b": 8.534, "c": 5.766}, "sites": [["Bi", "4g", 0.1597, 0.3357, 0], ["Mn", "4e", 0, 0, 0.262], ["Mn", "4h", 0.093, 0.646, 0.5], ["O", "4f", 0, 0.5, 0.281], ["O", "4g", 0.147, 0.075, 0], ["O", "4h", 0.147, 0.082, 0.5], ["O", "8i", 0.114, 0.824, 0.25]]}}, "measured": ["Measured at an unlisted temperature: a = 7.540 Å, b = 8.534 Å and c = 5.766 Å (Niizeki and Wachi, Zeitschrift für Kristallographie 127, 173, 1968; COD 9008146). The relaxed volume is 4.4% larger. In the measured cell, the relaxed fractional coordinates put every atom within 0.23 Å of its measured place. One Mn atom's 5 nearest O in the measured crystal lie at a mean of 2.01 Å, and in the relaxed one the same atoms lie at a mean of 1.96 Å. Either the calculation or the measurement may be at fault, since published coordinates are often much less sure than the cell."], "notes_on_the_results": {"notes": ["Relaxed BiMn₂O₅: space group Pbam, 32 atoms in the primitive cell, 12.10 Å³ per atom, 6.84 g/cm³", "Neighbours: Bi has 8 O at 2.32 to 2.80 Å. Mn1 has 6 O (2 at 1.89, 2 at 1.94 and 2 at 1.98 Å) [MnO₆ octahedron, angles 80 to 98°]. Mn2 has 5 O (2 at 1.93, 2 at 1.94 and 1 at 2.10 Å) [MnO₅ square pyramid]. O1 and O2 have 2 Mn at 1.93 to 1.98 Å (100° apart) and 2 Bi at 2.40 to 2.53 Å. O3 has 3 Mn (2 at 1.89 and 1 at 2.10 Å). O4 has 2 Mn at 1.94 Å (125° apart) and 2 Bi at 2.32 and 2.80 Å. The shortest Mn–Mn distance is 2.77 Å, Bi–Mn 3.35 Å and Bi–Bi 3.81 Å.", "DFT ends in this structure both from the starting structure and from a learned potential's guess.", "Formation energy: −1.461 eV per atom, from rhombohedral Bi (space group R-3m), α-Mn (space group I-43m, taken as ferrimagnetic, unlike the real metal) and O₂ molecules.", "Magnetism: antiferromagnetic, with no net moment. Spins are parallel out to 2.77 Å, and opposed in all of the Mn2–Mn2 pairs at 2.95 Å and in all of the Mn1–Mn1 pairs at 3.04 Å. The moments within atomic spheres, whose radii are about 0.4 of each atom's shortest bond and so grow with it, are Mn1 ±2.31; Mn2 ±3.07 and ±3.04 μB.", "This is the lowest state found from 50 collinear starts. On the structure relaxed from parallel spins, rougher runs with fewer k-points give the states these energies in meV per Mn, by the share of pairs that are opposed: this order (none of Mn1–Mn1 at 2.80 Å, all of Mn2–Mn2 at 2.96 Å, all of Mn1–Mn1 at 3.04 Å and all of Mn1–Mn2 at 3.67 Å), −36; all of Mn1–Mn1 at 2.80 Å, all of Mn2–Mn2 at 2.96 Å, none of Mn1–Mn1 at 3.04 Å, half of Mn1–Mn2 at 3.67 Å and all of Mn2–Mn2 at 4.24 Å, −32; all of Mn1–Mn1 at 2.80 Å, all of Mn2–Mn2 at 2.96 Å, none of Mn1–Mn1 at 3.04 Å, half of Mn1–Mn2 at 3.67 Å and none of Mn2–Mn2 at 4.24 Å, −31; parallel, 0. With each relaxed and with the full k-points, this state lies 42 meV per Mn below parallel spins. The list leaves out further states, from −30 up.", "This order shifts atoms by up to 0.01 Å, which is averaged out in the structure above.", "Band gap (revPBE): 1.06 eV, indirect. The least direct gap is 1.07 eV. That is in the zone of the magnetic cell, which is twice as large as the crystal's primitive cell and folds its bands. Spin–orbit coupling, which is left out, may narrow or close this gap. In our tests on 266 insulators with bismuth, pooled over methods from PBE and r²SCAN to hybrids and G₀W₀, it took 0.45 eV off the gap in the median, and up to 1.7."]}, "run_times": {"this_calculation": ["The learned potential PET-OMat, first guess at the structure, which DFT may not use (32 atoms): 13 s on 4 vCPUs (AMD EPYC).", "revPBE single point, 12 runs (32 atoms, spin-polarised): from 23 s (24 k-points) to 46 s (36 k-points, light settings) on 4 vCPUs (AMD EPYC), summing to 6.6 min.", "revPBE single point, 51 runs (spin-polarised): from 6 s to 65 s (both of those: 32 atoms, 36 k-points, light settings) on 16 vCPUs, summing to 22 min.", "revPBE relaxation, 7 runs (spin-polarised): from 31 s (32 atoms, 48 k-points, 6 steps) to 95 s (64 atoms, 16 k-points, 7 steps) on 16 vCPUs, summing to 6.7 min.", "revPBE single point with band energies, 3 runs (64 atoms, 64 k-points, spin-polarised): from 1.9 min (bands at 39 k-points) to 2.2 min (bands at 17 k-points) on 16 vCPUs, summing to 6.4 min.", "Together these used 9.9 vCPU-hours."]}}